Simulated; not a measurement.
{"reaction": "MoO2F2 + SiH4 → MoO2HF + SiH3F", "what": "Exchange of F in difluorodioxomolybdenum with SiH4, giving the hydride and SiH3–F, in the gas", "about": "Each species is calculated as one uncharged molecule in vacuum, in its lowest form found, whatever its form in a real solid, liquid or vapour. Molecules are chosen to fill series, and some have never been made.", "series": ["Exchange of X in MoO2X2 with SiH4, giving the hydride and SiH3–X, in the gas", "Exchange of F in MoO2F2 with a co-reactant, in the gas"], "method": {"program": "The DFT code, in Gaussian basis sets, with all electrons and scalar relativity (X2C).", "structures": "Shapes, conformers and spins were searched with the learned potential OrbMol-v2. The lowest few of each spin were then relaxed in PBE0-D3(BJ), which also gave the harmonic vibrations. That used x2c-TZVPPall on C and H, and the energies' basis on other atoms.", "energies": "Single points on those structures, each with a search for lower electronic states, in x2c-TZVPPall (quadruple zeta from K on) with added diffuse functions, and with no counterpoise correction. Open shells are unrestricted, and so is a singlet where that lowers it. Each species has the spin that is lowest in ωB97M-V, which is the main method. ωB97M(2) is a double hybrid.", "CCSD(T)": "On restricted Hartree–Fock orbitals, in x2c-TZVPPall, plus MP2's change on going to x2c-QZVPPall with added diffuse functions. Hf to Hg instead have cc-pwCVTZ-PP and cc-pwCVQZ-PP, with core potentials. The valence is correlated, with any shells just under it, and the rest is frozen. It isn't extrapolated to a complete basis.", "thermal_terms": "An ideal gas at 1 bar, of rigid rotors with PBE0-D3(BJ)'s unscaled harmonic vibrations. The entropy of modes under about 100 cm⁻¹ is damped by Grimme's formula. Only one conformer counts, so entropies and free energies of floppy molecules are rough. All the methods share these terms, and the spin–orbit shift.", "charges_and_bond_orders": "Intrinsic charges and spin populations come from the DFT code's own form of intrinsic atomic orbitals, and bond orders are Wiberg–Mayer indices in similar orbitals.", "spin_orbit_coupling": "Its shift is that of self-consistent two-component PBE0, in a triple-zeta basis with spin–orbit core potentials on heavy atoms. A light degenerate radical has its first-order lowering instead, and a free F, Cl or Br atom has its hydride's shift plus that lowering (an atom's from the DFT code's built-in PBE atom)."}, "check_against_measurements": "This reaction counts as unchecked, as the check had too few cases like it. On 30 measured exchange enthalpies (nearly all the mean, per ligand, of replacing all of a centre's halides, methyls or hydrides with HF or water), ωB97M-V is off by a mean of 5 kJ/mol (11%), and passes the marks that were set beforehand.", "check_of_the_search": "Of 139 random reactions that were searched again, with 2.5 times the effort and other random starts, 0 of 263 species and 2 of 32 saddles came out over 4 kJ/mol lower. The largest fall in a barrier was 41 kJ/mol (13%). The reaction enthalpies moved by a mean of 0.1 kJ/mol (0.04%). That leaves out 1 whose repeat hadn't ended.", "products_less_reactants": {"enthalpy_at_298_K_kJ_per_mol": {"ωB97M-V": 3.7, "PBE0-D3(BJ)": 13.3, "r²SCAN-D4": 22.1, "ωB97M(2)": 6.8, "CCSD(T)": -5.9}, "agreement": "The 5 values disagree on its sign. They span 28 kJ/mol.", "its_parts_kJ_per_mol": {"ωB97M-V electronic energy": 3.5, "spin–orbit shift": -0.1, "PBE0-D3(BJ) zero-point energy": 2.0, "heating to 298 K": -1.6}, "PBE0-D3(BJ)_entropy_at_298_K_J_per_mol_K": 21, "ωB97M-V_Gibbs_energy_at_1_bar_kJ_per_mol": {"298 K": -2, "500 K": -7, "700 K": -10}, "D3(BJ)_dispersion's_part_of_PBE0's_value_kJ_per_mol": 0.2}, "barrier": {"path": "One step, in the reactant's spin, in which one molecule of silane passes a hydrogen to the centre and takes the ligand, through a four-membered ring. No other mechanism was searched, and one may be faster.", "search": "It's the lowest found in 16 tries with the learned potential OrbMol-v2, refined in PBE0-D3(BJ). It was followed downhill to both sides in PBE0-D3(BJ) too.", "check_against_measurements": "This kind of step is unchecked, as the check had no such case. A check on 9 measured activation energies (of β-hydride elimination from alkyls of B, Al and Ga, and of the decay of SiH4, Si2H6 and GeH4) missed its marks, as only 5 gave a saddle in PBE0. With ωB97M-V added for such saddles, 9 of the same cases give one, and ωB97M-V is off by a mean of 10 kJ/mol (6.3%), and most on Si2H6, whose saddle lies under its products. Its changes between like molecules are 83% off, and too few are clear for a verdict.", "from_the_separate_reactants_to_the_saddle_without_tunnelling": {"enthalpy_at_298_K_kJ_per_mol": {"ωB97M-V": 67.1, "PBE0-D3(BJ)": 64.6, "r²SCAN-D4": 65.8, "ωB97M(2)": 64.5, "CCSD(T)": 60.4}, "agreement": "The 5 values agree on its sign. They span 7 kJ/mol, or 10% of ωB97M-V's.", "its_parts_kJ_per_mol": {"ωB97M-V electronic energy": 63.4, "spin–orbit shift": 0.0, "PBE0-D3(BJ) zero-point energy": 7.0, "heating to 298 K": -3.2}, "PBE0-D3(BJ)_entropy_at_298_K_J_per_mol_K": -137, "ωB97M-V_Gibbs_energy_at_1_bar_kJ_per_mol": {"298 K": 108, "500 K": 137, "700 K": 167}, "D3(BJ)_dispersion's_part_of_PBE0's_value_kJ_per_mol": -10.5}, "saddle_in_PBE0-D3(BJ)": {"imaginary_wavenumber_cm⁻¹": 240, "breaking": [{"bond": "Si–H", "length_Å": 1.706, "order": 0.44}, {"bond": "Mo–F", "length_Å": 2.088, "order": 0.3}], "forming": [{"bond": "Mo–H", "length_Å": 1.833, "order": 0.37}, {"bond": "F–Si", "length_Å": 1.852, "order": 0.32}], "moving_hydrogen's_intrinsic_charge_e": -0.21, "centre's_intrinsic_charge_e": 1.79, "atoms_Å": "Mo 0.000 0.000 0.000; O -0.562 -0.267 -1.542; O -1.164 -0.521 1.067; F 1.506 -1.047 0.241; F 1.374 1.492 0.495; Si 0.323 3.003 0.284; H -0.725 1.684 0.009; H 1.009 3.545 1.478; H -1.019 3.663 0.343; H 0.892 3.329 -1.037"}}, "rates": {"method": "Transition-state theory for this one path, with no tunnelling or recrossing, for a free precursor molecule in 100 Pa of the co-reactant. It's capped where the step or its reverse would outrun the collisions of hard spheres 5 Å across. It's the forward rate alone, in the high-pressure limit, so a small molecule at a reactor's pressure can be far slower, and a surface far faster. The rates aren't checked against measurements, and an error of 10 kJ/mol changes one 8-fold at 300 °C. The methods share their entropies, whose error can be tenfold too, and isn't in the spread.", "200 °C": {"log10_of_the_rate_per_s": {"ωB97M-V": -4.7, "PBE0-D3(BJ)": -4.5, "r²SCAN-D4": -4.6, "ωB97M(2)": -4.5, "CCSD(T)": -4.0}, "spread_across_methods_in_powers_of_ten": 0.7, "in_ωB97M-V": {"set_by": "the saddle", "ΔH_kJ_per_mol": 68, "log10_of_the_prefactor_of_exp(−ΔH/RT)_per_s": 2.7}}, "300 °C": {"log10_of_the_rate_per_s": {"ωB97M-V": -3.4, "PBE0-D3(BJ)": -3.2, "r²SCAN-D4": -3.3, "ωB97M(2)": -3.2, "CCSD(T)": -2.8}, "spread_across_methods_in_powers_of_ten": 0.6, "in_ωB97M-V": {"set_by": "the saddle", "ΔH_kJ_per_mol": 68, "log10_of_the_prefactor_of_exp(−ΔH/RT)_per_s": 2.8}}, "400 °C": {"log10_of_the_rate_per_s": {"ωB97M-V": -2.5, "PBE0-D3(BJ)": -2.3, "r²SCAN-D4": -2.4, "ωB97M(2)": -2.3, "CCSD(T)": -2.0}, "spread_across_methods_in_powers_of_ten": 0.5, "in_ωB97M-V": {"set_by": "the saddle", "ΔH_kJ_per_mol": 69, "log10_of_the_prefactor_of_exp(−ΔH/RT)_per_s": 2.8}}}, "species": [{"species": "MoO2F2", "name": "difluorodioxomolybdenum", "formula": "F2MoO2", "spin": "singlet", "starts_relaxed": {"by the learned potential": 16, "by DFT, until clearly higher": 3}, "in_PBE0-D3(BJ)": {"bonds_to_the_centre": [{"ligand": "O", "count": 2, "distances_Å": {"Mo–O": 1.66}, "bond_order": 1.88, "relaxed_force_constant_N_per_m": 900, "ligand's_intrinsic_charge_e": -0.5}, {"ligand": "F", "count": 2, "distances_Å": {"Mo–F": 1.838}, "bond_order": 0.71, "relaxed_force_constant_N_per_m": 467, "ligand's_intrinsic_charge_e": -0.48}], "angles_degrees": {"F–Mo–F": [111], "F–Mo–O": [110], "O–Mo–O": [107]}, "centre's_charge_e": {"intrinsic": 1.96, "Bader": 2.8}, "dipole_moment_D": 0.89, "highest_filled_level_eV": -10.11, "orbital_gap_eV": 6.83, "zero_point_energy_kJ_per_mol": 29.4, "entropy_at_298_K_J_per_mol_K": 315, "strongest_harmonic_infrared_bands_[cm⁻¹,km/mol]": [[282, 18], [710, 108], [730, 172], [1050, 242], [1085, 90]], "atoms_Å": "Mo 0.000 0.000 0.000; O -0.230 -1.181 -1.144; O -1.489 0.676 0.289; F 0.653 -0.750 1.546; F 1.149 1.280 -0.649"}}, {"species": "SiH4", "name": "silane", "formula": "H4Si", "smiles": "[SiH4]", "spin": "singlet"}, {"species": "MoO2HF", "name": "fluorohydridodioxomolybdenum", "formula": "HFMoO2", "spin": "singlet", "starts_relaxed": {"by the learned potential": 16, "by DFT, until clearly higher": 3}, "in_PBE0-D3(BJ)": {"bonds_to_the_centre": [{"ligand": "O", "count": 2, "distances_Å": {"Mo–O": 1.662}, "bond_order": 1.9, "relaxed_force_constant_N_per_m": 885, "ligand's_intrinsic_charge_e": -0.49}, {"ligand": "H", "count": 1, "distances_Å": {"Mo–H": 1.709}, "bond_order": 0.77, "relaxed_force_constant_N_per_m": 222, "ligand's_intrinsic_charge_e": -0.22}, {"ligand": "F", "count": 1, "distances_Å": {"Mo–F": 1.842}, "bond_order": 0.7, "relaxed_force_constant_N_per_m": 455, "ligand's_intrinsic_charge_e": -0.49}], "angles_degrees": {"F–Mo–H": [112], "F–Mo–O": [114], "H–Mo–O": [104], "O–Mo–O": [108]}, "centre's_charge_e": {"intrinsic": 1.69, "Bader": 2.52}, "dipole_moment_D": 1.43, "highest_filled_level_eV": -9.93, "orbital_gap_eV": 6.41, "zero_point_energy_kJ_per_mol": 41.2, "entropy_at_298_K_J_per_mol_K": 302, "strongest_harmonic_infrared_bands_[cm⁻¹,km/mol]": [[230, 26], [730, 148], [1043, 232], [1082, 85], [1960, 91]], "atoms_Å": "Mo 0.000 0.000 0.000; O -0.262 -1.257 -1.056; O -1.480 0.582 0.483; H 0.613 -0.765 1.399; F 1.152 1.292 -0.632"}}, {"species": "SiH3F", "name": "fluorosilane", "formula": "H3FSi", "spin": "singlet", "starts_relaxed": {"by the learned potential": 16, "by DFT, until clearly higher": 3}, "in_PBE0-D3(BJ)": {"bonds_to_the_centre": [{"ligand": "H", "count": 3, "distances_Å": {"Si–H": 1.481}, "bond_order": 0.93, "relaxed_force_constant_N_per_m": 290, "ligand's_intrinsic_charge_e": -0.15}, {"ligand": "F", "count": 1, "distances_Å": {"Si–F": 1.601}, "bond_order": 0.66, "relaxed_force_constant_N_per_m": 518, "ligand's_intrinsic_charge_e": -0.57}], "angles_degrees": {"F–Si–H": [108], "H–Si–H": [111]}, "centre's_charge_e": {"intrinsic": 1.01, "Bader": 2.88}, "dipole_moment_D": 1.3, "highest_filled_level_eV": -9.79, "orbital_gap_eV": 9.32, "zero_point_energy_kJ_per_mol": 71.4, "entropy_at_298_K_J_per_mol_K": 239, "strongest_harmonic_infrared_bands_[cm⁻¹,km/mol]": [[717, 103], [871, 65], [954, 155], [979, 183], [2250, 287]], "atoms_Å": "Si 0.000 0.000 0.000; H 0.004 1.118 -0.970; H -0.949 0.270 1.104; H 1.362 -0.237 0.529; F -0.480 -1.324 -0.762"}}], "run_times": ["search over shapes, conformers and spins, with the learned potential OrbMol-v2, 4 runs (5 atoms): 10 to 29 s each on 4 vCPUs (AMD EPYC, Intel Xeon).", "PBE0-D3(BJ) relaxations and vibrations, in the DFT code, 4 runs (5 atoms): 10 to 129 s each on 4 vCPUs (AMD EPYC).", "single points in four functionals, with PBE0's charges and bond orders, in the DFT code, 5 runs (5 to 10 atoms): 12 to 64 s each on 4 vCPUs (AMD EPYC).", "PBE0 single points without and with spin–orbit coupling, in the DFT code, 5 runs (5 to 10 atoms): 2 to 9 s each on 4 vCPUs (AMD EPYC).", "CCSD(T) in a triple-zeta basis, and MP2 in a quadruple-zeta one, in the DFT code, 2 runs (5 atoms): 12 to 19 s each on 8 vCPUs (AMD EPYC).", "CCSD(T) in a triple-zeta basis, and MP2 in a quadruple-zeta one, in the DFT code, 2 runs (5 atoms): 4 to 5 s each on 4 vCPUs (AMD EPYC).", "search for the saddle point, with the learned potential OrbMol-v2 (10 atoms): 92 s on 4 vCPUs (AMD EPYC).", "PBE0-D3(BJ) saddle search and vibrations, in the DFT code (10 atoms): 368 s on 4 vCPUs (AMD EPYC).", "CCSD(T) in a triple-zeta basis, and MP2 in a quadruple-zeta one, in the DFT code (10 atoms): 59 s on 16 vCPUs (AMD EPYC)."]}